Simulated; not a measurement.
{"formula": "TlCdBr2F", "space_group": "P2_1/m", "property": "effective masses", "method": {"name": "r²SCAN+rVV10 without spin–orbit coupling or phonons, as the bare bands' conductivity masses, averaged over each edge's carriers at 300 K", "program": "The DFT code and BoltzTraP2 26.3.1", "known_error": "In our tests against HSE06 with spin–orbit coupling, r²SCAN's mean masses were 8% off for the electrons of 12 semiconductors and 13% off for the holes of nine, which were mostly too light."}, "notes": ["The layers lie in the bc plane.", "A carrier's mass is the harmonic mean over directions.", "The distance to the next band is the least at one k-point, among the states within 0.1 eV of the edge.", "Spin–orbit coupling on its heavy atoms can change the masses markedly.", "Coordinates of k are in the reciprocal axes of the conventional cell.", "The remaining notes are on the crystal's structure and ground state.", "Without spin–orbit coupling, the gap in r²SCAN+rVV10 of a halide of Tl or Pb is typically about 10% too narrow.", "With spin–orbit coupling a gap in r²SCAN+rVV10 is usually too narrow, so it needn't be nearer the real one than the gap without."], "structure": {"cell": {"a": 7.942, "b": 4.042, "c": 9.785, "beta": 121.53}, "sites": [["Tl", "2e", 0.2697, 0.25, 0.1497], ["Cd", "2e", 0.0429, 0.25, 0.6903], ["Br", "2e", 0.2231, 0.25, 0.5034], ["Br", "2e", 0.712, 0.25, 0.1298], ["F", "2e", 0.9395, 0.25, 0.8597]], "relaxed_in": "r²SCAN+rVV10", "starting_structure": "a calculated one from the Alexandria database"}, "values": {"electron_mass_mₑ": 0.57, "electron_masses_by_direction_mₑ": {"along b": 0.37, "along c": 0.41, "normal to the bc plane": 6.2}, "electron_mass_within_layers_mₑ": 0.39, "electron_density_of_states_mass_mₑ": 1.2, "effective_density_of_conduction_states_at_300_K_per_cm3": 3.3e+19, "conduction_bottom_at": "near k = (0.42, 0, −0.53)", "distance_to_the_next_conduction_band_eV": 0.19, "hole_mass_mₑ": 2.2, "hole_masses_by_direction_mₑ": {"at 4° from c": 0.96, "along b": 5.0, "at 4° from the normal to the bc plane": 7.2}, "hole_mass_within_layers_mₑ": 1.6, "hole_density_of_states_mass_mₑ": 5.8, "effective_density_of_valence_states_at_300_K_per_cm3": 3.5e+20, "valence_top_at": "zone-boundary point k = (0, 0, 0.5)", "distance_to_the_next_valence_band_eV": 0.05}, "ground_state": {"method": "r²SCAN+rVV10", "program": "dft", "energy_above_hull_meV_per_atom": 50, "magnetic_order": "none"}, "run_times": {"this_property": ["r²SCAN+rVV10 single point with band energies, 6 runs (10 atoms, 36 k-points): from 6 s (bands at 59 k-points) to 16 s (bands at 320 k-points) on 16 vCPUs (AMD EPYC), summing to 70 s.", "r²SCAN+rVV10 single point with band energies (10 atoms, 36 k-points, bands at 1 k-point): 7 s on 4 vCPUs (AMD EPYC).", "BoltzTraP2, band interpolation and Boltzmann transport (10 atoms, 7 bands, 784 irreducible k-points): 28 s on 4 vCPUs (AMD EPYC).", "Together these used 21 vCPU-minutes."]}}